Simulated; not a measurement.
{"formula": "UNiSn", "space_group": "F-43m", "property": "altermagnetism and spin splitting", "method": {"name": "r²SCAN", "program": "dft", "known_error": "Its classing of a given order agreed with a second analysis for all 137 antiferromagnets in our tests, so it is as sure as the calculated order and structure."}, "notes": ["These values belong to the calculated collinear order, which may well not be the real one, and another order would have others.", "The values leave out spin–orbit coupling.", "The remaining notes are on the crystal's structure and ground state.", "A partly filled 5f shell has several states in r²SCAN, and a calculation can end in one that is up to 0.1 eV per atom above the lowest, with another gap and another ranking of the magnetic orders. In our tests, r²SCAN's volumes for metals with moments on uranium ran from 4% too small to 7% too large.", "The moments on uranium are the spins alone, without the orbital moment, which opposes the spin and is usually as large or larger. The real moments on uranium, and their order, may be quite different, and in many such metals they vanish.", "DFT can miss strong correlation in the 5f bands of uranium, so the real states at the Fermi level may be quite different.", "r²SCAN can give a metal moments that are too large, or that the real one lacks, and can choose the wrong order."], "caution": "The crystal's structure or ground state is in some doubt; see the notes after the results.", "structure": {"cell": {"a": 6.405}, "sites": [["U", "4a", 0, 0, 0], ["Ni", "4c", 0.25, 0.25, 0.25], ["Sn", "4b", 0.5, 0.5, 0.5]], "relaxed_in": "r²SCAN", "starting_structure": "a measured one from the Crystallography Open Database"}, "values": {"is_altermagnet": false, "largest_spin_moment_within_a_sphere_μB": 1.94}, "ground_state": {"method": "r²SCAN", "program": "dft", "energy_above_hull_meV_per_atom": 0, "magnetic_order": "antiferromagnetic"}, "notes_on_the_results": {"notes": ["In the calculated order, spins are opposed in 2/3 of the U–U pairs at 4.53 Å and in 1/3 at 6.40 Å. The real crystal's pattern can be another.", "It isn't an altermagnet, since a translation takes one spin's atoms to the other's, which makes the two spins' bands the same at every k-point. None of the orders that were searched is one.", "The remaining notes are on the crystal's structure and ground state.", "In its magnetic order, a distortion strains the crystal by up to 0.3%, which is averaged out in the structure that is given.", "Spin–orbit coupling takes the ground state's density of states at the Fermi level from 0.17 to 1.13 per eV per atom. So large a change may come from a sharp peak, and is then unreliable."]}}